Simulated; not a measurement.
{"formula": "CaGe2", "space_group": "P-3m1", "property": "Seebeck coefficient against doping and temperature", "of": {"carriers": "holes"}, "method": {"name": "Boltzmann equation at a constant relaxation time, on r²SCAN's bands with spin–orbit coupling", "program": "The DFT code and BoltzTraP2 26.3.1", "known_error": "In our tests on six undoped semimetals at 300 K, it had the wrong sign in four, and missed the measured coefficients by 9 to 177 μV/K. In later tests with the DFT code on ScAs and WSi₂, whose bands overlap by over 1 eV, it had the right signs, and missed their small coefficients by up to 7 μV/K. Our only test on a doped crystal whose bands overlap by over 0.1 eV in r²SCAN was Cu₃SbSe₄, which is really a semiconductor, and there it missed measured coefficients by up to 340 μV/K. Our checks add no k-points between the lines that a note describes, so a value can occasionally be off by several times what they show, above all where many bands cross near an edge, as in a supercell."}, "notes": ["Each mass is that of one parabolic band with as many holes and the same conductivity or Seebeck coefficient. Those are of the holes alone, and count the undoped crystal's own among them. The Seebeck mass is null where no such band was found.", "The values without an axis are for grains of all orientations side by side.", "While one sign of carrier conducts, the coefficient depends on how the relaxation time changes with energy, and not on its length. The second set of values has scattering in proportion to the density of states, which in doped crystals missed measurements by more, nearly always falling short, and sometimes had the wrong sign. Among undoped semimetals it had the measured sign in CoSi, NbP, NbAs, TaAs and ScAs, but on r²SCAN's bands not in Fe₂VAl.", "Doping only moves the Fermi level in the static crystal's bands, which is crude at 10²¹ per cm³. Phonon drag and polarons are left out, and whether the crystal can be so doped or so heated isn't calculated."], "caution": "Some of these results are doubtful; see the notes after them.", "structure": {"cell": {"a": 3.986, "c": 20.63}, "sites": [["Ca", "2c", 0, 0, 0.1198], ["Ca", "2d", "1/3", "2/3", 0.3733], ["Ge", "2c", 0, 0, 0.2729], ["Ge", "2d", "1/3", "2/3", 0.2198], ["Ge", "2d", "1/3", "2/3", 0.5266], ["Ge", "2d", "1/3", "2/3", 0.9751]], "relaxed_in": "r²SCAN", "starting_structure": "a calculated one from the Open Quantum Materials Database"}, "values": {"net_doping_per_cm3": [1e+18, 1e+19, 1e+20, 1e+21], "seebeck_coefficient_microvolt_per_K": {"300 K": [-33, -33, -33, 10], "600 K": [-52, -52, -48, 21], "900 K": [-59, -58, -51, 29]}, "seebeck_coefficient_with_scattering_by_density_of_states_microvolt_per_K": {"300 K": [27, 27, 29, -1], "600 K": [61, 62, 64, -2], "900 K": [70, 70, 68, 1]}, "seebeck_coefficient_by_axis_microvolt_per_K": {"a": {"300 K": [-37, -37, -35, 9], "600 K": [-65, -64, -59, 18], "900 K": [-81, -81, -74, 26]}, "c": {"300 K": [-25, -25, -29, 12], "600 K": [-28, -28, -26, 23], "900 K": [-13, -13, -7, 34]}}, "conductivity_over_relaxation_time_1e18_per_ohm_m_s": {"300 K": [47, 47, 43, 56], "600 K": [46, 46, 43, 56], "900 K": [48, 48, 46, 56]}, "conductivity_over_relaxation_time_by_axis_1e18_per_ohm_m_s": {"a": {"300 K": [46, 45, 42, 45], "600 K": [46, 46, 42, 45], "900 K": [48, 48, 45, 45]}, "c": {"300 K": [51, 50, 47, 79], "600 K": [47, 47, 45, 78], "900 K": [48, 48, 47, 78]}}, "undoped_seebeck_coefficient_microvolt_per_K": {"300 K": -33, "600 K": -52, "900 K": -59}, "undoped_seebeck_coefficient_with_scattering_by_density_of_states_microvolt_per_K": {"300 K": 27, "600 K": 61, "900 K": 70}, "undoped_seebeck_coefficient_by_axis_microvolt_per_K": {"a": {"300 K": -37, "600 K": -65, "900 K": -82}, "c": {"300 K": -25, "600 K": -28, "900 K": -13}}, "undoped_conductivity_over_relaxation_time_1e18_per_ohm_m_s": {"300 K": 47, "600 K": 46, "900 K": 48}, "undoped_conductivity_over_relaxation_time_by_axis_1e18_per_ohm_m_s": {"a": {"300 K": 46, "600 K": 46, "900 K": 48}, "c": {"300 K": 51, "600 K": 47, "900 K": 48}}, "undoped_carriers_of_each_sign_per_cm3": {"300 K": 3.3e+20, "600 K": 3.5e+20, "900 K": 4e+20}, "fermi_level_below_the_valence_band_top_eV": {"300 K": [0.6, 0.6, 0.62, 1.05], "600 K": [0.62, 0.62, 0.64, 1.05], "900 K": [0.65, 0.65, 0.67, 1.04]}, "conductivity_mass_in_electron_masses": {"300 K": [0.35, 0.35, 0.37, 0.5], "600 K": [0.37, 0.37, 0.39, 0.51], "900 K": [0.39, 0.39, 0.4, 0.51]}, "seebeck_mass_in_electron_masses": {"300 K": [null, null, null, null], "600 K": [0.14, 0.14, 0.16, 0.35], "900 K": [0.21, 0.21, 0.23, 0.35]}, "highest_power_factor_over_relaxation_time_1e10_W_per_m_K2_s": {"300 K": null, "600 K": 2.4, "900 K": 4.8}, "doping_at_that_power_factor_per_cm3": {"300 K": null, "600 K": 9e+20, "900 K": 1e+21}, "seebeck_coefficient_at_that_power_factor_microvolt_per_K": {"300 K": null, "600 K": 22, "900 K": 29}, "overlap_of_these_bands_eV": 0.72}, "ground_state": {"method": "r²SCAN", "program": "dft", "energy_above_hull_meV_per_atom": 0, "magnetic_order": "none"}, "notes_on_the_results": {"notes": ["The undoped crystal's own electrons and holes change the coefficient by 10 μV/K or more up to 10²⁰ per cm³ at 300 K, up to 10²⁰ at 600 K and up to 10²⁰ at 900 K, and the second set's often at heavier doping and lower temperature too. Those values, of which some even have their sign reversed, hang on the overlap, and on giving electrons and holes the same relaxation time. r²SCAN can close a real gap. HSE06 gives these bands no gap.", "The bands have an overlap of 0.72 eV, against an overlap of 0.74 eV without spin–orbit coupling. A narrow gap or an overlap can change much with the method, and these results with it.", "The sums count the calculated bands' states within 1.2 eV of the band edges, with BoltzTraP2's limit on the Fermi function's argument (fd._FD_XMAX) set to 60. For the second set, our script finds the mean squared velocity at each energy in bins of 0.005 meV, on up to eight randomly shifted k-meshes.", "BoltzTraP2 interpolated the bands from 2,023 k-points that symmetry leaves distinct, and misses further points in and around the overlap by about 1 meV. The crystal's lattice planes lie up to 20.6 Å apart, so each k-point near a band edge was put on a line of 16 across the zone, at right angles to those planes. As a check, the sums were repeated with lines of half as many, and with a Fourier series that is smoother from one line to the next, and on a coarser mesh of the interpolated bands, each time with other random shifts. That changes the given tables of Seebeck coefficients and conductivities by 4% or less, with a coefficient's size taken as at least 86 μV/K and at most 500. Any that it changes by over 5%, or doesn't give, is null, as is an axis's coefficient wherever its conductivity is. So is any mass or power factor that rests on one, or itself changes by over 10%, or whose best doping isn't settled.", "If the real crystal has a gap, even HSE06 may leave it too narrow or closed, since the structure was relaxed without one, which can move the bonds that set it.", "The undoped values hang on the overlap, and the coefficient above all on the assumption that electrons and holes have the same relaxation time. At 300, 600 and 900 K the two sets disagree even in its sign, so the bands alone don't settle it.", "The highest power factor is sought among the dopings of 10¹⁷ to 10²¹ per cm³ that give the coefficient the carriers' own sign, and leave the Fermi level within 0.5 eV of the overlap. At 900 K it is still rising at one of those limits. At 600 and 900 K its coefficient is under 100 μV/K in size, so the carriers' own conduction of heat would leave a poor thermoelectric."]}, "run_times": {"this_property": ["r²SCAN+SOC single point with band energies, 6 runs (12 atoms, 225 k-points): from 32 s (bands at 28 k-points) to 1.7 min (bands at 129 k-points) on 16 vCPUs, summing to 6.0 min.", "r²SCAN+SOC single point with band energies, 6 runs (12 atoms, 225 k-points): from 1.8 min to 2.5 min (both of those: bands at 226 k-points) on 16 vCPUs (Intel Xeon), summing to 12 min.", "BoltzTraP2, band interpolation and Boltzmann transport, 4 runs (12 atoms, 16 bands): from 92 s to 2.1 min (both of those: 2,023 irreducible k-points) on 4 vCPUs (AMD EPYC), summing to 7.3 min.", "Together these used 5.3 vCPU-hours."]}}